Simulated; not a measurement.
{"film": "amorphous In–Ga–Zn oxide (In:Ga:Zn = 2:2:1)", "defect": "none", "method": "Plane-wave PAW DFT in VASP 6.6.1, with the potentials In_d, Ga_d_GW, Zn, O and H, at 450 eV, in a periodic amorphous cell of about 72 metal atoms, made self-consistent at the one k-point (¼, ¼, ¼). Each run begins with a rough one in PBEsol, which in a charged cell gives a BRMIX warning, as it starts from neutral atoms. Every run is a single point at a structure that r²SCAN relaxed in our DFT code, in a cell that a learned potential had quenched. r²SCAN and LAK are meta-GGAs, and HSE06 is a screened hybrid. A shift is a core electron's binding energy, as XPS sees it, less its element's mean in the perfect cell. An initial-state shift has no hole, and is that of the depth of r²SCAN's 1s level, for the metals too. A shift with the hole comes from the cost in total energy of taking an electron from one atom's O 1s, In 3d, Ga 2p or Zn 2p shell and out of the cell, while the valence electrons relax, without spin, and the atoms and the other core electrons are held. That cost less the 1s level's depth is set against its mean over eight O, or two atoms of that metal, drawn at random from the perfect cell, and the difference is added to the initial-state shift. So a cell's drawn atoms of one element have the same mean shift in every method, and the methods' agreement on the metals is partly by construction. The crystals were relaxed in r²SCAN in VASP, and then run likewise. In, Ga and Zn count as bonded to O within 2.65, 2.35 and 2.5 Å, and to H within 2.45, 2.2 and 2.25, and H to O within 1.3.", "film's_making": "The film is modelled by 8 cubic, periodic and stoichiometric cells of 168 atoms, with no surface and no hydrogen of their own. A learned potential cooled each from a melt, at 10 K/ps from 1,900 to 700 K, at no pressure. r²SCAN relaxed the cells to zero pressure, though a cube keeps a shear stress of about 1 GPa, and aged them: it put a vacancy (neutral, and +2) or a proton at each O, or a hydride beside each metal atom, relaxed, undid that and relaxed again, and kept any form that was over 0.04 eV lower with no O–O or metal–metal bond. A wider search can still find lower ones. A sputtered or ALD film isn't made so, and its structure may differ.", "known_errors": "An initial-state shift can have the wrong sign beside a defect: in our first 450 or so defects, r²SCAN's hole added 0.4 to 1.0 eV at a hydroxyl, and took 0.3 to 1.0 eV from a metal with trapped electrons, 0.2 ± 0.1 from a hydride's metal and 0.1 ± 0.2 from an O beside a vacancy. Beside a charged defect that was alone, with no free carriers, the shifts would be roughly 0.2 eV higher for each positive charge and lower for each negative one, which can be 100% of them, and that isn't added. The few drawn atoms leave the zero of the shifts with a hole unsure by about 0.04 eV, or 8% of a shift of 0.5 eV. In five defects' cells, a cutoff of 600 eV or four k-points moved r²SCAN's shifts by at most 0.01 eV, or 2% of their mean size. Between gases, such shifts were within about 5% of those of PySCF with all electrons, though each metal had only two or three gases. No larger cell was tried, and no second code has repeated a film.", "lab_check": "Against hydroxyls' measured O 1s shifts in eight crystalline hydroxides and oxyhydroxides, r²SCAN's were 14% (0.16 eV) off on average, mostly too small, which passes our bar of 25%. LAK's and HSE06's were 12% off. In amorphous InGaZnO₄, ZnGa₂O₄ and ZnAl₂O₄, seven separations of O 1s from a metal's line, less the same in that metal's own oxide, were 92% (0.23 eV) off in r²SCAN, which misses that bar, though the sources themselves scatter by 0.1 to 0.3 eV. The shifts of metal–metal bonds in GaSe and InSe had the right sign and were 33% too small, but are too few for a test. No shift at a vacancy or a hydride was checked.", "series": "XPS shifts: perfect cells of amorphous In–Ga–Zn oxide (In:Ga:Zn = 2:2:1)", "cell": {"name": "cell 8", "atoms": "In28 Ga28 Zn14 O98", "side_Å": 12.98, "film's_density_g/cm³": 5.88}, "atoms": [{"line": "In 3d of atom 17", "neighbours": "O at 2.10, 2.11, 2.15, 2.16, 2.29 and 2.41 Å; nearest metal In at 3.15 Å", "initial-state_shift_in_r²SCAN_eV": -0.24, "shift_with_the_hole_eV": {"r²SCAN": -0.2, "LAK": -0.21, "HSE06": -0.23}}, {"line": "In 3d of atom 20", "neighbours": "O at 2.11, 2.13, 2.14, 2.17 and 2.30 Å; nearest metal Ga at 3.04 Å", "initial-state_shift_in_r²SCAN_eV": 0.54, "shift_with_the_hole_eV": {"r²SCAN": 0.5, "LAK": 0.51, "HSE06": 0.53}}, {"line": "Ga 2p of atom 39", "neighbours": "O at 1.82, 1.83, 1.86 and 1.91 Å; nearest metal Zn at 3.00 Å", "initial-state_shift_in_r²SCAN_eV": 0.1, "shift_with_the_hole_eV": {"r²SCAN": 0.07, "LAK": 0.09, "HSE06": 0.06}}, {"line": "Ga 2p of atom 55", "neighbours": "O at 1.83, 1.85, 1.85 and 1.86 Å; nearest metal In at 3.04 Å", "initial-state_shift_in_r²SCAN_eV": 0.02, "shift_with_the_hole_eV": {"r²SCAN": 0.05, "LAK": 0.03, "HSE06": 0.06}}, {"line": "Zn 2p of atom 66", "neighbours": "O at 1.91, 1.95, 1.96 and 2.07 Å; nearest metal Zn at 2.96 Å", "initial-state_shift_in_r²SCAN_eV": 0.11, "shift_with_the_hole_eV": {"r²SCAN": 0.09, "LAK": 0.09, "HSE06": 0.08}}, {"line": "Zn 2p of atom 69", "neighbours": "O at 1.95, 1.96, 2.02 and 2.05 Å; nearest metal In at 3.05 Å", "initial-state_shift_in_r²SCAN_eV": 0.41, "shift_with_the_hole_eV": {"r²SCAN": 0.42, "LAK": 0.43, "HSE06": 0.44}}, {"line": "O 1s of atom 88", "neighbours_(and_how_many_O_each_metal_has)": "Ga at 1.87 Å (4 O), Zn at 2.03 Å (4 O), In at 2.26 Å (6 O), In at 2.61 Å (6 O)", "initial-state_shift_in_r²SCAN_eV": -0.2, "shift_with_the_hole_eV": {"r²SCAN": -0.38, "LAK": -0.37, "HSE06": -0.42}}, {"line": "O 1s of atom 98", "neighbours_(and_how_many_O_each_metal_has)": "Ga at 1.91 Å (4 O), Zn at 2.02 Å (4 O), Zn at 2.05 Å (4 O), In at 2.15 Å (5 O)", "initial-state_shift_in_r²SCAN_eV": 0.91, "shift_with_the_hole_eV": {"r²SCAN": 0.8, "LAK": 0.79, "HSE06": 0.83}}, {"line": "O 1s of atom 102", "neighbours_(and_how_many_O_each_metal_has)": "Ga at 1.84 Å (4 O), Ga at 1.88 Å (4 O), In at 2.14 Å (6 O)", "initial-state_shift_in_r²SCAN_eV": 0.72, "shift_with_the_hole_eV": {"r²SCAN": 0.86, "LAK": 0.88, "HSE06": 0.9}}, {"line": "O 1s of atom 130", "neighbours_(and_how_many_O_each_metal_has)": "Ga at 1.86 Å (4 O), Ga at 1.87 Å (4 O), In at 2.17 Å (6 O)", "initial-state_shift_in_r²SCAN_eV": 0.54, "shift_with_the_hole_eV": {"r²SCAN": 0.69, "LAK": 0.72, "HSE06": 0.71}}, {"line": "O 1s of atom 140", "neighbours_(and_how_many_O_each_metal_has)": "Ga at 1.81 Å (4 O), Zn at 2.00 Å (5 O), In at 2.15 Å (6 O), In at 2.51 Å (6 O)", "initial-state_shift_in_r²SCAN_eV": -0.13, "shift_with_the_hole_eV": {"r²SCAN": -0.12, "LAK": -0.14, "HSE06": -0.14}}, {"line": "O 1s of atom 141", "neighbours_(and_how_many_O_each_metal_has)": "Zn at 2.05 Å (4 O), In at 2.14 Å (6 O), In at 2.15 Å (5 O), In at 2.18 Å (6 O)", "initial-state_shift_in_r²SCAN_eV": 0.01, "shift_with_the_hole_eV": {"r²SCAN": -0.15, "LAK": -0.16, "HSE06": -0.14}}, {"line": "O 1s of atom 164", "neighbours_(and_how_many_O_each_metal_has)": "Ga at 1.83 Å (4 O), Zn at 1.99 Å (4 O), In at 2.18 Å (6 O)", "initial-state_shift_in_r²SCAN_eV": -0.63, "shift_with_the_hole_eV": {"r²SCAN": -0.67, "LAK": -0.67, "HSE06": -0.72}}, {"line": "O 1s of atom 167", "neighbours_(and_how_many_O_each_metal_has)": "Ga at 1.85 Å (4 O), Ga at 1.87 Å (4 O), In at 2.05 Å (5 O)", "initial-state_shift_in_r²SCAN_eV": 0.32, "shift_with_the_hole_eV": {"r²SCAN": 0.51, "LAK": 0.51, "HSE06": 0.52}}], "initial-state_shifts_of_all_its_atoms_in_r²SCAN_eV": {"In": {"atoms": 28, "standard_deviation": 0.33, "least": -0.52, "most": 1.08, "mean_by_neighbours,_where_three_or_more_have_them": {"the 10 with 5 O": 0.09, "the 17 with 6 O": -0.08}}, "Ga": {"atoms": 28, "standard_deviation": 0.21, "least": -0.45, "most": 0.42, "mean_by_neighbours,_where_three_or_more_have_them": {"the 25 with 4 O": 0.03}}, "Zn": {"atoms": 14, "standard_deviation": 0.29, "least": -0.44, "most": 0.49, "mean_by_neighbours,_where_three_or_more_have_them": {"the 11 with 4 O": 0.03, "the 3 with 5 O": -0.11}}, "O": {"atoms": 98, "standard_deviation": 0.38, "least": -0.98, "most": 0.91, "mean_by_neighbours,_where_three_or_more_have_them": {"the 5 with Ga2Zn": 0.18, "the 3 with Ga3": 0.45, "the 3 with GaZn2": 0.0, "the 13 with In2Ga": -0.21, "the 3 with In2Ga2": 0.17, "the 7 with In2GaZn": -0.13, "the 5 with In2Zn2": -0.06, "the 5 with In3": -0.31, "the 8 with In3Ga": 0.05, "the 5 with In3Zn": -0.32, "the 20 with InGa2": 0.2, "the 3 with InGa2Zn": 0.62, "the 10 with InGaZn": -0.17, "the 4 with InGaZn2": 0.22}}}, "mean_binding_energy_of_O_1s_less_a_metal_line's,_less_the_same_in_its_crystalline_oxide_eV": {"In 3d, against In₂O₃": {"r²SCAN": 0.13, "LAK": 0.12, "HSE06": 0.1}, "Ga 2p, against β-Ga₂O₃": {"r²SCAN": -0.31, "LAK": -0.3, "HSE06": -0.31}, "Zn 2p, against ZnO": {"r²SCAN": -0.22, "LAK": -0.2, "HSE06": -0.2}}, "mean_seconds_for_one_hole_on_16_vCPUs,_with_the_last_two_starting_from_r²SCAN's_orbitals": {"the start in PBEsol": 257, "r²SCAN": 419, "LAK": 493, "HSE06": 2711}, "run_times": ["r²SCAN ground state, with core levels and field gradients, in VASP (168 atoms): 729 s on 16 vCPUs (AMD EPYC).", "single points with a core hole in r²SCAN, then LAK, then HSE06, in VASP, 14 runs (168 atoms): 2,964 to 5,123 s each on 16 vCPUs (AMD EPYC, Intel Xeon).", "LAK ground state, with core levels and field gradients, in VASP (168 atoms): 610 s on 16 vCPUs (AMD EPYC).", "HSE06 ground state, with core levels and field gradients, in VASP (168 atoms): 2,737 s on 16 vCPUs (Intel Xeon)."]}